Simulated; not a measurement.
{"formula": "Ag2SbAsS4", "space_group": "Imma", "property": "Bader charges", "method": {"name": "r²SCAN, with Bader's analysis of the density", "program": "our DFT code", "known_error": "In our tests on over 100 crystals, our DFT code's and VASP's mean charges of an element differed by 0.01 e in the median, and by about 0.3 e at most, in perchlorates, where our DFT code's match a calculation with all the electrons."}, "notes": ["Sites are numbered by element in the order of the structure's list, and are given only where an element's atoms differ by 0.05 e or more.", "A Bader charge is not an oxidation state: in a salt it's usually smaller, and in an alloy it also counts how the atoms share the space.", "Our own script averages the atoms' charges, and gives any maximum of the density on a bond between two like atoms of a non-metal or metalloid to those atoms.", "Electrons between the atoms, as in an electride, count as an atom's unless the density has a maximum there.", "The values leave out spin–orbit coupling.", "The remaining notes are on the crystal's structure and ground state.", "r²SCAN puts Cu's and Ag's filled d levels too high, so such a compound's gap is typically 0.6 to 1.1 eV too narrow, and can close."], "values": {"mean_charges_e": {"Ag": 0.5, "Sb": 1.26, "As": 0.87, "S": -0.78}, "charges_of_unlike_sites_e": {"S1": -0.75, "S2": -0.81}, "mean_basin_volumes_Å3": {"Ag": 18.4, "Sb": 19.4, "As": 16.4, "S": 22.1}}, "structure": {"cell": {"a": 7.609, "b": 7.797, "c": 10.854}, "sites": [["Ag", "4a", 0, 0, 0], ["Ag", "4c", 0.25, 0.25, 0.25], ["Sb", "4b", 0, 0, 0.5], ["As", "4d", 0.25, 0.25, 0.75], ["S", "8h", 0, 0.0155, 0.7517], ["S", "8i", 0.2476, 0.25, 0.9935]], "relaxed_in": "r²SCAN", "starting_structure": "a calculated one from the Alexandria database"}, "ground_state": {"method": "r²SCAN", "program": "our DFT code", "energy_above_hull_meV_per_atom": 104, "magnetic_order": "none"}, "run_times": {"this_property": ["Our DFT code, r²SCAN single point with Bader charges (16 atoms, 300 k-points): 15 s on 16 vCPUs (AMD EPYC)."]}}